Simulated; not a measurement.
{"material": "amorphous Si₆₄C₁₇N₁₁O₈ at 2.235 g/cm³", "family": "covalent amorphous films", "design": {"base": "Si", "second": "C", "second_percent": 17, "third": "N", "third_percent": 11, "fourth": "O", "fourth_percent": 8, "packing": 88}, "nominal_atomic_percent": {"C": 17.0, "N": 11.0, "O": 8.0, "Si": 64.0}, "method": "One cell of this glass, which learned potentials quenched from the melt and DFT then relaxed. One cell's values scatter about the glass's. Springs hindered gas molecules from forming while it was hot, and O from bonding to C or H. The density is an input. So fast a quench leaves far more dangling bonds than a real film has, and the composition may really crystallise or unmix. VASP then calculated the cells in r²SCAN+rVV10 at one k-point, without spin. A cell counts as relaxed if no force is over 0.15 eV/Å. A learned potential proposes how the ions follow a strain or a field, and directions in which it slides are pinned. That can leave one cell's modulus a fifth too high. The moduli are Voigt's averages, an upper bound. Neighbours are counted within 0.4 Å of the sum of their covalent radii but not across four-membered rings, and their means are over the atoms other than hydrogen. The mean bond length averages each kind of bond's median, and leaves out bonds to hydrogen. The formation energy is from the elements' crystals and molecules, whose runs had their own cutoff and k-meshes, with no correction. The electrons' responses are plain r²SCAN's. The spectrum is of independent electrons on a finer mesh, with the empty bands raised by HSE06's shift. The index is at 633 nm, from ε∞ in a finite field, with that spectrum's dispersion. A defect's absorption can pull a cell's index below √ε∞.", "check_against_measurements": {"summary": "Against measurements on deposited films, at their measured densities, this method's mean error, and its root-mean-square error in a change, were: Young's modulus 15% high and 31% (9 cases, and 4 with no value); index 31% high and 76% (10 cases, and 7 with no value); dielectric constant κ 4% low and 23% (13 cases, and 1 with no value). Over amorphous materials of all sorts, they were 1% high and 2% for 50 bond lengths, and 1% high and 13% for 53 coordination numbers. The index did no better than predicting no change. No formation energy or thermal conductivity was compared.", "properties": {"Young's modulus": {"bar": "missed, with an error in a change of 31%, against a bar of 22% and 143% for predicting no change", "least_change_taken_as_resolved": "37%"}, "dielectric constant κ": {"bar": "missed, with an error in a change of 23%, against a bar of 15% and 40% for predicting no change", "least_change_taken_as_resolved": "27%"}, "mean bond length": {"bar": "missed, with an error in a change of 2.7% among films, against a bar of 2% and 22% for predicting no change", "least_change_taken_as_resolved": "4%"}, "mean coordination number": {"bar": "missed, with an error in a change of 13% (15% among films), against a bar of 10% and 69% for predicting no change", "least_change_taken_as_resolved": "17%"}}, "failed": {"refractive index": "an error in a change of 76%, against a bar of 3.5% and 18% for predicting no change"}}, "atoms_in_the_cell": {"C": 17, "N": 10, "O": 8, "Si": 63}, "density_g_per_cm3": 2.235, "youngs_modulus_gpa": 115.285, "mean_coordination": 3.592, "mean_bond_length_angstrom": 2.055, "formation_energy_ev_per_atom": -0.219, "pressure_gpa": -6.474, "bulk_modulus_gpa": 56.352, "shear_modulus_gpa": 49.733, "failures": [], "structure_from_the_learned_potential": {"cubic_cell_side_angstrom": 11.853, "positions_angstrom": {"C": [[7.747, 1.185, 2.991], [6.828, 1.405, 5.911], [3.714, 9.557, 7.727], [2.746, 11.469, 10.277], [9.91, 11.066, 1.913], [11.617, 3.483, 10.994], [11.585, 10.395, 10.984], [7.14, 9.477, 8.253], [11.268, 1.91, 8.027], [1.466, 9.1, 5.484], [0.821, 10.711, 8.15], [9.04, 3.295, 10.049], [8.277, 10.295, 11.163], [7.129, 3.943, 1.487], [2.079, 8.558, 10.353], [7.166, 1.265, 11.848], [7.629, 0.703, 9.118]], "N": [[10.247, 5.97, 10.37], [1.008, 5.672, 9.656], [3.503, 10.32, 2.977], [4.03, 9.516, 0.447], [5.468, 11.389, 10.933], [0.744, 1.029, 0.369], [10.327, 2.217, 1.706], [11.393, 8.151, 9.136], [9.988, 0.853, 11.256], [6.163, 10.733, 1.768]], "O": [[2.32, 4.899, 0.262], [2.693, 3.405, 10.118], [4.944, 8.431, 10.026], [11.248, 7.75, 2.541], [9.733, 10.448, 8.746], [1.84, 7.382, 7.752], [3.836, 6.913, 0.067], [3.653, 7.26, 5.882]], "Si": [[4.826, 9.466, 2.037], [8.927, 9.897, 3.219], [4.195, 2.852, 9.537], [7.443, 6.864, 0.8], [8.551, 1.637, 10.585], [0.613, 8.858, 11.669], [1.184, 0.886, 2.061], [6.93, 11.264, 3.28], [3.328, 0.004, 2.105], [3.835, 5.432, 0.734], [1.024, 3.001, 3.1], [3.186, 3.483, 3.438], [3.761, 8.309, 11.151], [3.925, 11.153, 11.678], [8.117, 7.767, 8.66], [7.693, 9.209, 6.481], [11.228, 0.043, 5.222], [8.392, 5.889, 4.38], [2.507, 9.031, 3.722], [3.115, 0.88, 8.715], [10.611, 7.596, 10.809], [6.66, 4.502, 3.271], [8.803, 4.913, 1.35], [6.808, 11.225, 0.188], [11.198, 5.4, 8.968], [10.49, 7.341, 7.722], [6.16, 4.952, 0.094], [2.688, 8.293, 6.688], [0.96, 0.058, 10.806], [7.919, 1.347, 7.314], [6.256, 6.488, 7.91], [11.575, 11.098, 2.896], [4.399, 5.438, 3.108], [9.897, 4.48, 11.188], [1.274, 7.319, 9.27], [1.286, 10.827, 6.289], [10.21, 1.881, 6.562], [6.703, 7.203, 5.581], [9.382, 0.933, 2.279], [0.712, 0.812, 8.627], [2.402, 10.041, 9.125], [10.566, 3.664, 2.777], [5.348, 8.699, 8.457], [11.383, 8.37, 5.666], [11.271, 9.993, 9.152], [6.754, 2.106, 1.608], [4.652, 1.674, 3.082], [3.681, 11.315, 6.785], [5.476, 0.397, 5.116], [5.989, 1.114, 10.329], [6.129, 4.386, 9.512], [9.496, 3.636, 4.942], [4.33, 7.478, 4.334], [7.521, 2.403, 4.481], [0.622, 8.892, 2.236], [1.507, 4.358, 10.778], [10.734, 3.149, 9.232], [9.721, 10.101, 5.471], [9.963, 11.032, 11.8], [11.166, 1.961, 0.128], [8.425, 8.361, 11.059], [10.045, 7.725, 3.711], [8.142, 10.731, 9.273]]}}, "structure_relaxed_by_dft": {"cubic_cell_side_angstrom": 11.853, "positions_angstrom": {"C": [[7.703, 1.171, 3.001], [6.826, 1.37, 5.905], [3.758, 9.526, 7.739], [2.715, 11.434, 10.297], [9.854, 11.099, 1.902], [11.531, 3.484, 10.927], [11.555, 10.416, 10.972], [7.202, 9.395, 8.311], [11.204, 1.901, 8.054], [1.422, 9.117, 5.476], [0.812, 10.706, 8.159], [8.8, 3.412, 10.03], [8.258, 10.314, 11.223], [7.171, 3.936, 1.553], [2.085, 8.526, 10.339], [7.089, 1.243, 0.023], [7.568, 0.698, 9.139]], "N": [[10.246, 6.0, 10.36], [0.968, 5.665, 9.558], [3.381, 10.399, 3.025], [3.968, 9.456, 0.524], [5.415, 11.316, 10.99], [0.697, 1.064, 0.328], [10.286, 2.227, 1.668], [11.428, 8.173, 9.111], [9.923, 0.905, 11.225], [6.08, 10.685, 1.835]], "O": [[2.333, 4.857, 0.163], [2.733, 3.434, 10.006], [4.964, 8.453, 10.081], [11.189, 7.758, 2.474], [9.716, 10.464, 8.769], [1.972, 7.358, 7.679], [3.871, 6.85, 0.001], [3.859, 7.589, 5.594]], "Si": [[4.685, 9.527, 2.15], [8.892, 9.897, 3.219], [4.21, 2.807, 9.348], [7.516, 6.879, 0.935], [8.447, 1.627, 10.604], [0.618, 8.882, 11.636], [1.146, 0.913, 2.017], [6.904, 11.254, 3.318], [3.278, 0.075, 2.095], [3.868, 5.363, 0.642], [1.034, 3.068, 2.952], [3.147, 3.514, 3.456], [3.754, 8.285, 11.171], [3.868, 11.104, 11.719], [8.22, 7.765, 8.912], [7.993, 8.993, 6.642], [11.229, 0.057, 5.247], [8.505, 5.788, 4.409], [2.259, 9.132, 3.656], [3.08, 0.842, 8.729], [10.652, 7.616, 10.81], [6.66, 4.525, 3.323], [8.851, 4.907, 1.382], [6.759, 11.19, 0.239], [11.132, 5.44, 8.911], [10.442, 7.416, 7.729], [6.294, 4.929, 0.136], [2.776, 8.34, 6.6], [0.931, 0.058, 10.792], [7.882, 1.335, 7.334], [6.561, 6.332, 8.154], [11.524, 11.168, 2.877], [4.388, 5.429, 3.042], [9.884, 4.531, 11.202], [1.309, 7.315, 9.183], [1.274, 10.835, 6.315], [10.173, 1.85, 6.566], [7.158, 6.964, 5.923], [9.296, 0.954, 2.206], [0.691, 0.83, 8.632], [2.414, 10.014, 9.133], [10.55, 3.652, 2.749], [5.4, 8.633, 8.51], [11.378, 8.366, 5.646], [11.264, 10.01, 9.147], [6.716, 2.113, 1.633], [4.633, 1.72, 3.064], [3.69, 11.303, 6.819], [5.446, 0.384, 5.103], [5.884, 1.045, 10.34], [7.017, 4.33, 9.759], [9.542, 3.577, 4.91], [4.02, 7.611, 3.892], [7.513, 2.398, 4.488], [0.481, 8.964, 2.19], [1.499, 4.343, 10.66], [10.653, 3.19, 9.18], [9.762, 10.116, 5.447], [9.936, 11.065, 11.795], [11.117, 1.979, 0.086], [8.485, 8.396, 11.211], [10.032, 7.718, 3.691], [8.122, 10.728, 9.323]]}}, "run_times": ["melt and quenches on learned NEPs in LAMMPS, and an anneal on PET-MAD-S 1.6, 6 runs (98 to 102 atoms): 3,276 to 4,859 s each on 4 vCPUs (AMD EPYC).", "r²SCAN+rVV10 relaxation in VASP, 6 runs (98 to 102 atoms): 508 to 2,044 s each on 16 vCPUs (AMD EPYC, Intel Xeon).", "r²SCAN response to a field in VASP, 3 runs (98 to 102 atoms): 1,955 to 2,944 s each on 16 vCPUs (AMD EPYC).", "r²SCAN response to a field in VASP (again, by damped steps, as the Born charges had missed their sum rule), 2 runs (98 atoms): 3,477 to 3,913 s each on 16 vCPUs (AMD EPYC, Intel Xeon).", "r²SCAN+rVV10 force constants in VASP, 3 runs (98 to 102 atoms): 808 to 953 s each on 16 vCPUs (AMD EPYC).", "r²SCAN+rVV10 elastic constants in VASP, 6 runs (98 to 102 atoms): 872 to 1,502 s each on 16 vCPUs (AMD EPYC, Intel Xeon).", "HSE06 levels in VASP, 4 runs (98 to 102 atoms): 105 to 162 s each on 16 vCPUs (AMD EPYC, Intel Xeon).", "r²SCAN optical spectrum in VASP, 4 runs (98 to 102 atoms): 547 to 1,128 s each on 16 vCPUs (AMD EPYC).", "r²SCAN response to a field in VASP, with no result: 60 s on 16 vCPUs (Intel Xeon)."]}